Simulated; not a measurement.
{"formula": "Zn2NiO4", "space_group": "Imma", "property": "relaxed structure and formation energy", "method": {"name": "r²SCAN", "program": "dft", "known_error": "On oxides and halides in our tests, it missed measured formation enthalpies by 0.07 eV per atom and volumes by 1% on average. Its competing phases and elements may have used any of our builds. Put on one zero, their energies agreed within 0.13 meV per atom in nine of ten, but about one magnetic run in fifty ended in another state."}, "notes": ["A learned potential took the relaxation's first steps, and DFT finished it. No distortion of lower symmetry was looked for, except any that an order of spins or orbitals brings, so the crystal may be unstable against one.", "The hull is built from a list of measured and predicted phases of these elements, in the same method. Most of those were relaxed by a learned potential and then loosely by DFT, which in a few left the potential's cell as it was.", "In our tests the cohesive energies of 22 transition metals missed by 0.4 eV per atom on average, and a compound carries its elements' errors in proportion.", "The states at the Fermi level are averaged over about 0.1 eV.", "A label such as Zn1 counts that element's sites, in the structure's order.", "The formation energy is relative to hcp Zn, ferromagnetic fcc Ni and O₂ molecules.", "Our list of phases has no other structure of this formula, so none was compared.", "Without a U, r²SCAN can turn an insulating oxide or halide with moments into a metal.", "r²SCAN can give a metal moments that are too large, or that the real one lacks, and can choose the wrong order."], "caution": "Some of these results are doubtful; see the notes after them.", "values": {"formation_energy_eV_per_atom": -1.301, "energy_above_hull_meV_per_atom": 41, "cohesive_energy_eV_per_atom": 4.01, "band_gap_eV": 0.0, "states_at_fermi_level_per_eV_per_atom": 0.28, "unenhanced_sommerfeld_coefficient_mJ_per_K2_per_mol_of_atoms": 0.66, "density_g_per_cm3": 5.95, "volume_Å3_per_atom": 10.1, "magnetic_order": "ferromagnetic", "kind_of_order_is_decided_in_this_method": false, "net_moment_μB_per_formula_unit": 0.09, "dimensions_of_bonding": 3, "is_polar": false, "nearest_neighbours_Å": {"Ni–O": 1.86, "Zn–O": 1.92}, "neighbours": {"Zn1": "6 O (4 at 2.00 and 2 at 2.15 Å) [ZnO₆ octahedron, angles 79 to 101°]", "Zn2": "4 O (2 at 1.92 and 2 at 2.02 Å) [ZnO₄ tetrahedron, angles 105 to 111°]", "Ni": "6 O (2 at 1.86 and 4 at 1.92 Å) [NiO₆ octahedron, angles 82 to 98°]", "O1": "1 Ni at 1.86 Å and 3 Zn (1 at 1.92 and 2 at 2.00 Å)", "O2": "2 Ni at 1.92 Å and 2 Zn at 2.02 and 2.15 Å"}, "shortest_distances_of_other_pairs_Å": {"Zn–Zn": 2.88, "Ni–Ni": 2.89, "Zn–Ni": 2.95}, "lowest_mixture_of_other_formulas": [{"formula": "ZnNi2O4", "space_group": "I4_1/a", "share_of_atoms": 0.5, "formation_energy_eV_per_atom": -1.277, "structure_is_from": "the Materials Project"}, {"formula": "ZnO", "space_group": "P6_3mc", "share_of_atoms": 0.429, "formation_energy_eV_per_atom": -1.636, "structure_is_from": "the Materials Project"}, {"formula": "O2", "space_group": "C2/m", "share_of_atoms": 0.071, "formation_energy_eV_per_atom": -0.028, "structure_is_from": "the Materials Project"}], "energy_above_that_mixture_meV_per_atom": 41}, "structure": {"cell": {"a": 5.752, "b": 5.781, "c": 8.505}, "sites": [["Zn", "4c", 0.25, 0.25, 0.25], ["Zn", "4e", 0, 0.25, 0.6441], ["Ni", "4a", 0, 0, 0], ["O", "8h", 0, 0.0133, 0.2191], ["O", "8i", 0.2187, 0.25, 0.9981]], "relaxed_in": "r²SCAN", "before_relaxation": {"source": "a guess, made by putting other elements into another crystal's structure, and relaxing or resizing it with learned potentials", "space_group": "Imma", "cell": {"a": 5.812, "b": 5.821, "c": 8.379}, "sites": [["Zn", "4c", 0.25, 0.25, 0.25], ["Zn", "4e", 0, 0.25, 0.6421], ["Ni", "4a", 0, 0, 0], ["O", "8h", 0, 0.0156, 0.2225], ["O", "8i", 0.2158, 0.25, 0.9962]]}}, "notes_on_the_results": {"notes": ["Through its 6 O, Zn1 shares edges with 2 Zn and 4 Ni, and corners with 6 Zn (Zn–O–Zn 118 to 122°). Through its 4 O, Zn2 shares corners with 6 Zn (Zn–O–Zn 118 to 122°) and 6 Ni. Through its 6 O, Ni shares edges with 4 Zn and 2 Ni, and corners with 6 Zn.", "The relaxed crystal is itself among the listed phases, one built by analogy with a form of Zn₂PtO₄.", "The magnetic order is undecided, since the lowest states are too close to rank with confidence.", "It has no gap, as the valence and conduction bands overlap, by at least 0.33 eV."]}, "run_times": {"relaxation_and_ground_state": ["The learned potential PET-OMat, first guess at the structure, which DFT may not use (14 atoms): 12 s on 4 vCPUs (AMD EPYC).", "r²SCAN single point, 5 runs (14 atoms): from 9 s (5×5×5 k-mesh, light settings) to 26 s (5×5×5 k-mesh, spin-polarised, light settings) on 4 vCPUs (AMD EPYC), summing to 83 s.", "r²SCAN single point, 6 runs: from 9 s to 17 s (both of those: 28 atoms, 64 k-points, spin-polarised, light settings) on 16 vCPUs (AMD EPYC), summing to 72 s.", "r²SCAN relaxation, 3 runs (14 atoms): from 15 s (576 k-points, 5 steps) to 22 s (300 k-points, spin-polarised, 7 steps) on 16 vCPUs (AMD EPYC), summing to 58 s.", "r²SCAN single point with band energies, 4 runs (14 atoms, 576 k-points, spin-polarised): from 14 s (bands at 14 k-points) to 39 s (bands at 814 k-points) on 16 vCPUs (AMD EPYC), summing to 1.7 min.", "Together these used 68 vCPU-minutes."]}}